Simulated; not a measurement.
{"formula": "YMg2Ag2Sn2", "space_group": "R-3m", "property": "Bader charges", "method": {"name": "r²SCAN, with Bader's analysis of the density", "program": "our DFT code", "known_error": "In our tests on over 100 crystals, our DFT code's and VASP's mean charges of an element differed by 0.01 e in the median, and by about 0.3 e at most, in perchlorates, where our DFT code's match a calculation with all the electrons."}, "notes": ["A Bader charge is not an oxidation state: in a salt it's usually smaller, and in an alloy it also counts how the atoms share the space.", "Our own script averages the atoms' charges, and gives any maximum of the density on a bond between two like atoms of a non-metal or metalloid to those atoms.", "Electrons between the atoms, as in an electride, count as an atom's unless the density has a maximum there.", "The values leave out spin–orbit coupling."], "structure": {"cell": {"a": 4.625, "c": 24.924}, "sites": [["Y", "3a", 0, 0, 0], ["Mg", "6c", 0, 0, 0.1384], ["Ag", "6c", 0, 0, 0.4411], ["Sn", "6c", 0, 0, 0.2641]], "relaxed_in": "r²SCAN", "starting_structure": "a calculated one from the Alexandria database"}, "values": {"mean_charges_e": {"Y": 1.6, "Mg": 1.54, "Ag": -1.1, "Sn": -1.24}, "mean_basin_volumes_Å3": {"Y": 18.1, "Mg": 6.6, "Ag": 26.7, "Sn": 34.6}}, "ground_state": {"method": "r²SCAN", "program": "our DFT code", "energy_above_hull_meV_per_atom": 44, "magnetic_order": "none"}, "run_times": {"this_property": ["Our DFT code, r²SCAN single point with Bader charges (7 atoms, 578 k-points): 18 s on 4 vCPUs (AMD EPYC)."]}}